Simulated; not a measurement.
{"formula": "CsVF6", "space_group": "R-3m", "property": "relaxed structure and formation energy", "method": {"name": "r²SCAN", "program": "dft", "known_error": "On oxides and halides in our tests, it missed measured formation enthalpies by 0.07 eV per atom and volumes by 1% on average. Its competing phases and elements may have used any of our builds. Put on one zero, their energies agreed within 0.13 meV per atom in nine of ten, but about one magnetic run in fifty ended in another state."}, "notes": ["A learned potential took the relaxation's first steps, and DFT finished it. No distortion of lower symmetry was looked for, except any that an order of spins or orbitals brings, so the crystal may be unstable against one.", "The hull is built from a list of measured and predicted phases of these elements, in the same method. Most of those were relaxed by a learned potential and then loosely by DFT, which in a few left the potential's cell as it was.", "In our tests the cohesive energies of 22 transition metals missed by 0.4 eV per atom on average, and a compound carries its elements' errors in proportion.", "The formation energy is relative to bcc Cs, bcc V and F₂ molecules.", "The gap of a halide in r²SCAN is typically 25 to 35% too narrow, by our tests."], "values": {"formation_energy_eV_per_atom": -3.101, "energy_above_hull_meV_per_atom": 11, "cohesive_energy_eV_per_atom": 4.43, "band_gap_eV": 3.62, "gap_is_direct": false, "least_direct_gap_eV": 3.71, "density_g_per_cm3": 3.5, "volume_Å3_per_atom": 17.65, "magnetic_order": "none", "dimensions_of_bonding": 3, "is_polar": false, "nearest_neighbours_Å": {"V–F": 1.78, "Cs–F": 3.22}, "neighbours": {"Cs": "12 F at 3.22 Å", "V": "6 F at 1.78 Å [VF₆ octahedron]", "F": "1 V at 1.78 Å and 2 Cs at 3.22 Å"}, "lowest_mixture_of_other_formulas": [{"formula": "VF5", "space_group": "Pnma", "share_of_atoms": 0.5, "formation_energy_eV_per_atom": -2.925, "structure_is_from": "the Materials Project"}, {"formula": "Cs3VF8", "space_group": "P6_3mc", "share_of_atoms": 0.5, "formation_energy_eV_per_atom": -2.999, "structure_is_from": "Alexandria"}], "energy_above_that_mixture_meV_per_atom": -139}, "structure": {"cell": {"a": 5.644, "c": 15.357}, "sites": [["Cs", "3a", 0, 0, 0], ["V", "3b", 0, 0, 0.5], ["F", "18h", 0.1488, 0.8512, 0.433]], "relaxed_in": "r²SCAN", "before_relaxation": {"source": "a calculated one from the Alexandria database", "space_group": "R-3m", "cell": {"a": 5.735, "c": 15.726}, "sites": [["Cs", "3a", 0, 0, 0], ["V", "3b", 0, 0, 0.5], ["F", "18h", 0.1493, 0.8507, 0.4332]]}}, "notes_on_the_results": {"notes": ["The crystal lies 11 meV per atom above another structure of this formula, one built by analogy with a form of CsNbF₆, in space group R-3. That structure has a formation energy of −3.112 eV per atom and 17.0 Å³ per atom, and is listed with 8 atoms in its primitive cell. On its own mesh of k-points, that structure's gap is 3.7 eV in r²SCAN.", "No moments survive from a start with parallel spins.", "The band gap is indirect, from the zone-boundary point k = (0, 0, 1.5) to Γ. The least direct gap lies at the zone-boundary point k = (0, 0, 1.5). Here k is in the reciprocal axes of the conventional cell."]}, "run_times": {"relaxation_and_ground_state": ["The learned potential PET-OMat, first guess at the structure, which DFT may not use (8 atoms): 9 s on 4 vCPUs (AMD EPYC).", "r²SCAN single point, 2 runs (8 atoms): 10 s (320 k-points) and 12 s (4×4×4 k-mesh, spin-polarised) on 4 vCPUs (Intel Xeon).", "r²SCAN relaxation (8 atoms, 4×4×4 k-mesh, 7 steps): 35 s on 4 vCPUs (Intel Xeon).", "r²SCAN single point with band energies, 2 runs (8 atoms, 4×4×4 k-mesh): 7 s (bands at 27 k-points) and 10 s (bands at 61 k-points) on 4 vCPUs (Intel Xeon).", "Together these used 5.5 vCPU-minutes."]}}